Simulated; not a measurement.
{"formula": "Co2BeGe", "space_group": "Fm-3m", "property": "plasma frequency and Fermi velocity", "method": {"name": "r²SCAN", "program": "The DFT code and BoltzTraP2 26.3.1", "known_error": "In our tests on 28 metals, its plasma frequencies missed the measured ones by 13% in the median and were mostly too high, most of all in the magnets Fe and FeSn, at 1.7 and 2.6 times the measured."}, "notes": ["BoltzTraP2 interpolated the bands from 245 irreducible k-points. The sums over the Fermi surface are at 300 K, without spin–orbit coupling, averaged over magnetic domains. The plasma frequency is Drude's, unscreened. All electrons are taken to have one mean free path λ, which isn't calculated. Correlations that make electrons heavier are left out.", "These are the figures of the magnetic order that is given, and can change much with that order.", "The remaining notes are on the crystal's structure and ground state.", "r²SCAN can give a metal moments that are too large, or that the real one lacks, and can choose the wrong order."], "caution": "The crystal's structure or ground state is in some doubt; see the notes after the results.", "structure": {"cell": {"a": 5.453}, "sites": [["Co", "8c", 0.25, 0.25, 0.25], ["Be", "4a", 0, 0, 0], ["Ge", "4b", 0.5, 0.5, 0.5]], "relaxed_in": "r²SCAN", "starting_structure": "a calculated one from the Materials Project"}, "values": {"plasma_frequency_eV": 4.65, "rms_fermi_velocity_1e5_m_per_s": 5.4, "resistivity_times_mean_free_path_1e-16_ohm_m2": 13.5}, "ground_state": {"method": "r²SCAN", "program": "dft", "energy_above_hull_meV_per_atom": 0, "magnetic_order": "antiferromagnetic"}, "notes_on_the_results": {"notes": ["On their own k-mesh, these sums have 0.29 states per eV and atom at the Fermi level.", "The remaining notes are on the crystal's structure and ground state.", "In its magnetic order, a distortion strains the crystal by up to 1.3%, which is averaged out in the structure that is given."]}, "run_times": {"this_property": ["r²SCAN single point with band energies, 3 runs (8 atoms, 1,134 k-points, spin-polarised): from 11 s (bands at 100 k-points) to 28 s (bands at 320 k-points) on 16 vCPUs (Intel Xeon), summing to 51 s.", "BoltzTraP2, band interpolation and Boltzmann transport, 2 runs (8 atoms, 10 bands): 12 s (100 irreducible k-points) and 12 s (245 irreducible k-points) on 4 vCPUs (AMD EPYC).", "Together these used 15 vCPU-minutes."]}}